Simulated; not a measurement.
{"formula": "Ti6Ni7Ga16", "space_group": "Fm-3m", "property": "phonon-limited electrical resistivity", "method": {"name": "Harmonic phonons and their coupling to the electrons by linear response in r²SCAN, without spin–orbit coupling, and then the Boltzmann equation, whose result our own script scales to the converged plasma energy", "program": "dft", "known_error": "In our tests it gave 0.35 to 1.6 times the measured resistivities of 37 compounds, and typically 0.85 times."}, "notes": ["The mesh of phonons stands for a supercell 12 Å wide. The electrons' smearing of 0.4 eV, with which the phonons were calculated, can hide a weak charge-density wave. For the sums over the Fermi surface, the phonons and their coupling were interpolated onto a much denser mesh.", "The wire is a square one along an edge of the cubic cell, whose walls scatter every electron diffusely. Wires in other directions may differ: in our two tests on cubic metals, they gave up to 7% more in NiAl, and about twice as much in ReO₃.", "In our tests on 20 superconductors, λ in r²SCAN was typically 1.5 times the value inferred from experiment."], "caution": "Some of these results are doubtful; see the notes after them.", "structure": {"cell": {"a": 11.758}, "sites": [["Ti", "24e", 0.2938, 0, 0], ["Ni", "4a", 0, 0, 0], ["Ni", "24d", 0, 0.25, 0.25], ["Ga", "32f", 0.1231, 0.1231, 0.1231], ["Ga", "32f", 0.3496, 0.3496, 0.3496]], "relaxed_in": "r²SCAN", "starting_structure": "a calculated one from the Materials Project"}, "values": {"resistivity_300K_microohm_cm": 87, "resistivity_rise_300K_percent_per_K": 0.35, "resistivity_77K_microohm_cm": 16, "resistivity_of_8nm_wire_along_best_of_three_axes_300K_microohm_cm": 140, "current_weighted_mean_free_path_300K_nm": 6.6, "drude_lifetime_300K_fs": 15, "electronic_thermal_conductivity_by_wiedemann_franz_300K_W_per_m_K": 8.5, "plasma_energy_eV": 2.0, "root_mean_square_fermi_speed_1e6_m_per_s": 0.25, "states_of_both_spins_at_fermi_level_per_eV_per_atom": 0.32, "electron_phonon_coupling_lambda": 0.33, "transport_electron_phonon_coupling": 0.32, "phonon_energy_below_which_half_of_the_transport_coupling_lies_meV": 11, "phonon_energy_below_which_half_of_the_resistivity_at_77K_lies_meV": 10}, "ground_state": {"method": "r²SCAN", "program": "dft", "energy_above_hull_meV_per_atom": 36, "magnetic_order": "none"}, "notes_on_the_results": {"notes": ["In μΩ cm, the resistivity is 1207 times the transport coupling, λ_tr, over the square of the plasma energy in eV, times 0.97 for how fully 300 K excites the phonons, and times 0.89 for the rest: the current favours the states that scatter least, and the bands change within kT of the Fermi level. The rise with temperature and the value at 77 K are by Ziman's formula, which at 77 K lay 10 to 80% above the full Boltzmann equation in our tests.", "The mean free path isn't scaled to the converged plasma energy, and its convergence with the mesh for the Fermi surface wasn't checked. With an eighth of the points on the mesh for the Fermi surface, the resistivity comes out 4% lower, and the wire's differs by 2%. The full mesh's density of states is within 3% of the converged one. The phonons' own mesh wasn't refined. At q = (0.5, 0.5, 0.5) in the reciprocal axes of the cell that is given, where a distortion would double the primitive cell, the phonons are merely interpolated, so an instability there could be missed."]}, "run_times": {"this_property": ["r²SCAN single point (29 atoms, 3×3×3 k-mesh): 7 s on 4 vCPUs (AMD EPYC).", "r²SCAN single point (29 atoms, 6×6×6 k-mesh): 5 s on 16 vCPUs (AMD EPYC).", "r²SCAN relaxation (29 atoms, 5×5×5 k-mesh, 2 steps): 8 s on 16 vCPUs (AMD EPYC).", "r²SCAN DFPT electron–phonon coupling with its ground state, Boltzmann resistivity and Eliashberg equations (29 atoms, 108 k-points, 4-point q-mesh, 2,048-point fine k- and q-mesh): 1.7 h on 60 vCPUs (Intel Xeon).", "Together these used 103 vCPU-hours."]}}